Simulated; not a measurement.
{"formula": "Be2SeS", "space_group": "I-42d", "property": "band gap", "method": {"name": "HSE06, without phonons or spin–orbit coupling, but for the values that name the coupling", "program": "dft", "known_error": "In our tests on 150 semiconductors to which it gave 1 to 4 eV, HSE06 missed the measured gap by 0.3 eV on average, and was up to about 1 eV too narrow in ionic ones."}, "notes": ["In our tests on 16 gaps under 4 eV, HSE06 with the coupling was 0.2 eV narrower than measured on average, and it can be 1 eV narrower in an ionic crystal."], "structure": {"cell": {"a": 5.015, "c": 10.023}, "sites": [["Be", "8d", 0.268, 0.25, 0.125], ["Se", "4a", 0, 0, 0], ["S", "4b", 0, 0, 0.5]], "relaxed_in": "r²SCAN", "starting_structure": "a calculated one from the Alexandria database"}, "values": {"band_gap_eV": 3.69, "gap_type": "direct", "valence_top_at": "Γ", "conduction_bottom_at": "Γ", "least_direct_gap_eV": 3.69, "band_gap_with_spin_orbit_eV": 3.61}, "ground_state": {"method": "r²SCAN", "program": "dft", "energy_above_hull_meV_per_atom": 10, "band_gap_eV": 3.27, "magnetic_order": "none"}, "notes_on_the_results": {"notes": ["The gap with spin–orbit coupling is HSE06's, less the 0.08 eV that the coupling takes from the gap in r²SCAN on this structure."]}, "run_times": {"this_property": ["HSE06 single point with band energies (8 atoms, 75 k-points, bands at 1 k-point): 21 s on 16 vCPUs (AMD EPYC).", "r²SCAN+SOC single point with band energies (8 atoms, 75 k-points, with a search for the band edges): 31 s on 16 vCPUs (AMD EPYC).", "Together these used 14 vCPU-minutes.", "Of these, the runs added for a study of the band edges with spin–orbit coupling used 8.3 vCPU-minutes."]}}